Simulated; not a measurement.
{"step": "CH2C(O)O* + O* → CHC(O)O* + OH*", "face": "Rh(211)", "about": "Part of a network of reactions for the thermal atomic layer deposition of Rh on itself. The slab was cut from the crystal at rev-vdW-DF2's lattice (a = 3.811 Å), and is 8.4 Å thick, with its lowest 50% of atoms held. It has (111) terraces three atoms wide, between (100) steps. In rev-vdW-DF2's tests of this slab with Cl, CO and an adatom, a finer k-mesh than the energies' moved an energy of adsorption by up to 0.02 eV (1.3%), a wider cell (where the site was the same) by 0.006 eV (0.4%), and more held layers by 0.03 eV (1.7%), where the percentages are of those energies' mean size. The clean slab has no moment in rev-vdW-DF2, but r²SCAN+rVV10 has a magnetic state that is 2 meV an atom lower, which isn't used.", "method": "Plane-wave PAW DFT in our DFT code. rev-vdW-DF2 made the structures and vibrations, from starts that learned potentials proposed, and r²SCAN+rVV10, optB88-vdW and RPBE are single points on those structures. optB88-vdW is close kin to rev-vdW-DF2, so their agreement shows little, and RPBE has no dispersion, so it binds large fragments too weakly. A star marks what is adsorbed. Each fragment is alone in its cell on a clean face, where a film that grows is crowded and rough. Energies are electronic, with no zero-point energy unless they say so. The slab is Rh72, with its lowest 36 atoms held, in a cell of 1.07 nm² by 25 Å, with a dipole correction. Its k-mesh is 2×2 shifted for structures and 3×3 for energies, which are extrapolated from a Gaussian smearing of 0.2 eV. Each energy had a search for lower electronic states. rev-vdW-DF2's also tested for a magnet, and the other methods have spin only where it found one. Wavenumbers are with the slab held still, so by the reduced mass the stretch of a bond to one of its atoms is too low, by up to about half where that atom is much the lighter. Reactants and products are each at their lowest found, and apart, from runs that aren't among those timed here. Atoms count as bonded within 1.22 times the sum of their covalent radii plus 0.1 Å, and hollows of different stacking aren't told apart.", "search": "The learned potential PET-MAD began 18 scans and 40 guesses with the bonds half made, and refined the lowest, which it also tried at 24 other places. Another learned potential climbed from 32 copies of the lowest tops. DFT tried 3 of the lowest paths, and a lower one may exist. Moves between sites and conformers are taken to be faster than the step. One calculator jumped between all these structures, which is the likely cause of any warning on its trajectory's energy.", "known_errors": ["Against 15 barriers of small molecules on Ru, Rh, Ir and NiAl, derived from measurements (three are those of functionals that match molecular beams, one of them RPBE), the mean absolute error was 0.41 eV (46% of the mean size) in rev-vdW-DF2, 0.50 (55%) in r²SCAN+rVV10, 0.35 (39%) in optB88-vdW and 0.16 (18%) in RPBE. On average rev-vdW-DF2 put the 7 from the gas 0.56 eV (77%) too low, the 5 splittings on the surface 0.29 eV (31%) too low and the 3 recombinations 0.28 eV (22%) too high. In rev-vdW-DF2, 29 differences between them of over 0.2 eV (0.87 on average) were 58% off, and 86% had the right sign. So rev-vdW-DF2 missed our pass mark (0.2 eV and 25%, with differences under 50% off and 85% right in sign). RPBE met it. Trends between faces are barely tested. No measured case had a halogen, a precursor or a large ligand, or was on Mo or a silicide.", "A random 162 steps were searched again on PET-MAD alone, about three times as hard and from another seed. In rev-vdW-DF2 its top was over 0.1 eV lower (about 14% of a typical barrier) in 24, and that much higher in 11. Only 10 of the lower ones were converged saddles that lead to the products, and those were at most 0.5 eV lower.", "As a test of the program alone, VASP made r²SCAN+rVV10 single points on the same structures for 1099 steps of smaller fragments without spin. Its barriers differed from our DFT code's by a mean 0.004 eV (0.6% of their mean size), and by at most 0.03."], "outcome": "The top is a saddle that was converged on DFT's forces, with a negative curvature along its mode. DFT relaxations from its two sides gave the structures before and after it. Those could stop at 0.05 eV/Å, so either may be a shelf and no true minimum.", "top_above_the_reactants_eV": {"rev-vdW-DF2": 1.41, "r²SCAN+rVV10": 1.41, "optB88-vdW": 1.52, "RPBE": 1.68, "range": "0.27 eV, 18% of their mean size (0.11 eV without RPBE)"}, "reaction_energy_eV": {"rev-vdW-DF2": -0.07, "r²SCAN+rVV10": -0.18, "optB88-vdW": 0.02, "RPBE": 0.06, "range": "0.24 eV, of values near zero (0.20 eV without RPBE)", "signs": "differ, but only by RPBE's"}, "rates": {"about": "By transition-state theory, at kT/h over the highest in free energy of the top and the two sides, with no tunnelling, diffusion or count of equivalent paths. Where two fragments meet, a constant is per site, and is to be multiplied by both coverages. The adsorbate's atoms vibrate harmonically on a rigid slab, with imaginary modes and those under 50 cm⁻¹ raised to that, which understates the entropy of what is loosely bound.", "°C": [200, 300, 400], "forward": {"rev-vdW-DF2_zero_point_change_to_the_top_eV": -0.17, "rev-vdW-DF2_prefactor_over_the_top_at_300_°C_per_s": "2.9e+12", "log10_rate_constant_per_s": {"rev-vdW-DF2": [-0.7, 1.6, 3.3], "r²SCAN+rVV10": [-0.8, 1.5, 3.2], "optB88-vdW": [-1.9, 0.6, 2.4], "RPBE": [-3.6, -0.8, 1.2], "range": [2.9, 2.4, 2.1], "range_without_RPBE": [1.2, 1.0, 0.9]}}, "backward": {"rev-vdW-DF2_zero_point_change_to_the_top_eV": -0.14, "rev-vdW-DF2_prefactor_over_the_top_at_300_°C_per_s": "2.3e+12", "log10_rate_constant_per_s": {"rev-vdW-DF2": [-1.8, 0.7, 2.4], "r²SCAN+rVV10": [-3.1, -0.4, 1.5], "optB88-vdW": [-2.1, 0.4, 2.2], "RPBE": [-3.4, -0.6, 1.3], "range": [1.6, 1.3, 1.1], "range_without_RPBE": [1.3, 1.1, 0.9]}}}, "in_rev-vdW-DF2": {"apart": {"CH2C(O)O*": "C to 1 Rh; O to 1 Rh (×2)", "O*": "O to 2 Rh", "CHC(O)O*": "C to 2 Rh; O to 1 Rh (×2)", "OH*": "O to 2 Rh"}, "along_the_path": {"before": {"eV_against_the_top_on_the_structures_mesh": -1.35, "parting_C1–H2_Å": 1.1, "forming_H2–O7_Å": 2.93, "bonded": "C to 1 Rh; O to 1 Rh; O to 2 Rh (×2)"}, "top": {"eV_against_the_top_on_the_structures_mesh": 0.0, "parting_C1–H2_Å": 1.43, "forming_H2–O7_Å": 1.25, "bonded": "C to 1 Rh; O to 1 Rh; O to 2 Rh (×2)"}, "after": {"eV_against_the_top_on_the_structures_mesh": -1.2, "parting_C1–H2_Å": 3.4, "forming_H2–O7_Å": 0.98, "bonded": "C to 2 Rh; O to 1 Rh; O to 2 Rh (×2)"}}, "at_the_top": {"bonds_to_the_slab_Å": {"C1–Rh(s)": [2.05], "O5–Rh(s)": [2.07], "O6–Rh(s)": [2.16, 2.2], "O7–Rh(s)": [2.0, 2.01]}, "own_bonds_Å": {"C1–H3": 1.11, "C1–C4": 1.45, "C4–O5": 1.29, "C4–O6": 1.33, "H2–O7": 1.25}, "bader_charge_e": -1.42, "bader_charges_e": {"C1": -0.29, "H2": 0.42, "H3": 0.04, "C4": 1.33, "O5": -1.06, "O6": -1.03, "O7": -0.84}, "work_function_eV": {"clean": 5.15, "with_it": 5.51}, "d_band_centre_of_the_bonded_atoms_when_clean_eV": -1.68, "largest_move_of_a_slab_atom_Å": 0.09, "wavenumbers_cm-1": "1616i 123 149 208 271 281 308 382 420 497 584 641 664 711 914 1066 1152 1191 1288 1320 2885", "structure_Å": "C1 0.00 0.00 1.13; H2 0.43 1.30 1.54; H3 0.87 -0.55 1.53; C4 -1.20 -0.82 1.19; O5 -1.14 -2.05 1.58; O6 -2.37 -0.31 0.81; O7 1.18 2.30 1.51; Rh(s) 0.09 0.87 -0.72; Rh(s) -1.67 -3.38 0.07; Rh(s) -2.34 0.12 -1.35; Rh(s) -3.84 -1.69 0.04; Rh(s) 0.39 3.44 0.08; Rh(s) 2.49 1.78 0.07"}}, "run_times": ["a search for a fragment's poses with the learned potential PET-MAD (78 atoms): 532 s on 16 vCPUs (AMD EPYC).", "a search for a step's saddles with the learned potential PET-MAD (79 atoms): 1,452 s on 16 vCPUs (AMD EPYC).", "rev-vdW-DF2 search for a saddle and its ends in our DFT code, with the learned potential PET-MAD choosing the steps (79 atoms): 1,017 s on 16 vCPUs (Intel Xeon).", "rev-vdW-DF2 relaxation of a slab in our DFT code (72 atoms): 34 s on 16 vCPUs (AMD EPYC).", "rev-vdW-DF2 single point on a slab in our DFT code, with a search for lower electronic states, 3 runs (72 to 79 atoms): 25 to 672 s each on 16 vCPUs (AMD EPYC, Intel Xeon).", "r²SCAN+rVV10 single point on a slab in our DFT code, with a search for lower electronic states, 2 runs (72 to 79 atoms): 122 to 697 s each on 16 vCPUs (AMD EPYC, Intel Xeon).", "optB88-vdW single point on a slab in our DFT code, with a search for lower electronic states, 2 runs (72 to 79 atoms): 38 to 309 s each on 16 vCPUs (AMD EPYC, Intel Xeon).", "RPBE single point on a slab in our DFT code, with a search for lower electronic states, 2 runs (72 to 79 atoms): 29 to 48 s each on 16 vCPUs (AMD EPYC).", "searches for saddles and their ends with a learned potential, and not DFT (79 atoms): 25 s on one shared H100.", "rev-vdW-DF2 force constants of an adsorbate by finite differences in our DFT code, 2 runs (79 atoms): 990 to 1,501 s each on 16 vCPUs (Intel Xeon)."]}